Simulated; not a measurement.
{"formula": "MoS2", "space_group": "P6_3/mmc", "property": "vacancy", "of": {"defect": "S vacancy", "charge": 0}, "method": {"name": "r²SCAN+rVV10 supercell, relaxed in a fixed cell", "program": "dft", "known_error": "In 25 pure metals the vacancy's energy was 0.3 eV from the measured one on average and up to 1.1 eV off, and five vacancies other than O's in compounds with a gap were 0.2 to 1.1 eV too low; no alloy or metallic compound was checked, and of magnetic compounds only two oxides, whose O vacancies were 0.3 and 0.9 eV too high."}, "notes": ["It is in a supercell of 72 atoms that repeats every 11.0 Å.", "In the compound the chemical potential of S is at most its element's, and wherever it is lower, the vacancy costs less by as much.", "Only the neutral defect was calculated, though in a crystal with a gap a charged one may cost less."], "caution": "The crystal's structure or ground state is in some doubt; see the notes after the results.", "structure": {"cell": {"a": 3.173, "c": 12.435}, "sites": [["Mo", "2c", "1/3", "2/3", 0.25], ["S", "4f", "1/3", "2/3", 0.6249]], "relaxed_in": "r²SCAN+rVV10", "starting_structure": "a measured one from the Crystallography Open Database"}, "values": {"formation_energy_with_its_atom_put_in_its_element_eV": 3.1, "the_same_with_no_atom_moved_eV": 3.27, "element_as": "orthorhombic S₈ (space group Fddd)", "change_of_net_moment_muB": 0.0}, "ground_state": {"method": "r²SCAN+rVV10", "program": "dft", "energy_above_hull_meV_per_atom": 0, "magnetic_order": "none"}, "notes_on_the_results": {"notes": ["Relaxing moves the nearest atoms: 3 Mo by 0.02 Å inwards on average.", "The crystal's gap in r²SCAN+rVV10 is 1.01 eV, and the vacancy leaves 4.0 empty states in it, about 0.6 eV above the valence band. Its filled levels lie in the valence band or near it, so any electrons that it frees have gone there.", "A learned potential (PET-OMat) gave DFT its first guess, and found no other low minimum by pushing the atoms around this vacancy.", "The remaining notes are on the crystal's structure and ground state.", "At its size, the gap in r²SCAN+rVV10 is typically 20 to 40% too narrow, by our tests, and can be under half the real one."]}, "run_times": {"this_property": ["The learned potential PET-OMat, relaxations of a supercell with a vacancy (71 atoms, 1 defect position): 45 s on 16 vCPUs (AMD EPYC).", "r²SCAN+rVV10 relaxation in a fixed cell, 2 runs (2×2×2 k-mesh): 71 s (72 atoms, 3 steps) and 4.3 min (71 atoms, 5 steps) on 16 vCPUs.", "r²SCAN+rVV10 single point, 4 runs (71 atoms): from 23 s (2×2×2 k-mesh) to 2.6 min (3×3×3 k-mesh) on 16 vCPUs, summing to 6.6 min.", "r²SCAN+rVV10 single point, 2 runs (6 atoms): 3 s (96 k-points) and 4 s (324 k-points) on 4 vCPUs (AMD EPYC).", "Together these used 3.4 vCPU-hours.", "Its runs, timed or not, include those on the perfect crystal, but not any shared ones behind its element's energy."]}}